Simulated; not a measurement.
{"formula": "AgGaTe2", "space_group": "I-42d", "property": "the elastic constants, and the bulk, shear and Young's moduli, in HSE06+D3", "method": {"name": "small strains in HSE06, starting from the crystal as relaxed in HSE06+D3", "program": "dft", "run_in": "HSE06+D3", "as_run": ["The DFT code strained the relaxed crystal in HSE06+D3. Its stresses are corrected for a coarse k-mesh by runs of r²SCAN+rVV10."], "in_general": "The crystal is relaxed in HSE06, with D3 dispersion if its ground state is in HSE06+D3 or has layers, chains or molecules, and strained slightly along each independent direction, in its magnetic order. Each cell's atoms are relaxed on a coarse k-mesh, and r²SCAN's change of stress on a fine one corrects for that, except in magnetic, correlated or nearly gapless insulators. The moduli are Hill's means at 0 K. The DFT code relaxes the crystal and each strained cell's atoms, and gives the stresses. Our own scripts combine them and fit the constants."}, "notes": ["The DFT code strained the relaxed crystal in HSE06+D3. Its stresses are corrected for a coarse k-mesh by runs of r²SCAN+rVV10."], "structure": {"cell": {"a": 6.27, "c": 11.907}, "sites": [["Ag", "4a", 0, 0, 0], ["Ga", "4b", 0, 0, 0.5], ["Te", "8d", 0.2691, 0.25, 0.125]], "relaxed_in": "HSE06+D3", "starting_structure": "a measured one from the Crystallography Open Database"}, "values": {"bulk_modulus_in_HSE06+D3_in_GPa": 53, "shear_modulus_in_HSE06+D3_in_GPa": 18, "Young's_modulus_in_HSE06+D3_in_GPa": 49}, "notes_on_the_results": {"notes": ["Elastic constants in GPa (atoms relaxed under strains of about 1%, x along a and y in the plane of a and b): C₁₁ = 69.6, C₁₂ = 44.6, C₁₃ = 45.6, C₃₃ = 64.6, C₄₄ = 24.2, C₆₆ = 25.9.", "A polycrystal, by Hill's mean: bulk modulus 52.8 GPa, shear modulus 18.0 GPa, Young's modulus 48.6 GPa, Poisson's ratio 0.35.", "Held at the hybrid's lattice and not its own, and with its atoms relaxed, r²SCAN+rVV10 gives a bulk modulus of 57.0 GPa and a shear modulus of 16.9 GPa."]}, "run_times": {"this_calculation": ["r²SCAN+rVV10 relaxation in a fixed cell for the elastic constants, 5 runs (8 atoms, 245 k-points): from 39 s (4 steps) to 1.7 min (7 steps) on 16 vCPUs (AMD EPYC), summing to 5.2 min.", "HSE06+D3 relaxation in a fixed cell for the elastic constants, 4 runs (8 atoms, 32 k-points): from 64 s (2 steps) to 3.7 min (4 steps) on 16 vCPUs (AMD EPYC), summing to 10 min.", "r²SCAN+rVV10 single point for the elastic constants, 6 runs (8 atoms): from 13 s (32 k-points) to 25 s (245 k-points) on 4 vCPUs (AMD EPYC), summing to 1.8 min.", "r²SCAN+rVV10 single point for the elastic constants, 2 runs (8 atoms, 245 k-points): 14 to 23 s each on 16 vCPUs (AMD EPYC).", "Together these used 4.3 vCPU-hours."]}}